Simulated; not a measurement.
{"formula": "C18H20N8O2Pd", "space_group": "P-1", "property": "band gap", "method": {"name": "HSE06, without phonons or spin–orbit coupling, but for the values that name the coupling", "program": "dft", "known_error": ""}, "notes": ["If this gap lies between the filled and the empty d levels of Pd, excitations within that shell can absorb light far below it.", "Coordinates of k are in the reciprocal axes of the conventional cell."], "values": {"band_gap_eV": 3.84, "gap_type": "indirect", "valence_top_at": "zone-boundary point k = (0.5, 0, 0)", "conduction_bottom_at": "Γ", "least_direct_gap_eV": 4.11, "least_direct_gap_at": "Γ", "band_gap_with_spin_orbit_eV": 3.81}, "structure": {"cell": {"a": 4.487, "b": 10.448, "c": 10.755, "alpha": 68.66, "beta": 79.2, "gamma": 89.11}, "sites": [["Pd", "1a", 0, 0, 0], ["C", "2i", 0.105, 0.1807, 0.8502], ["C", "2i", 0.1507, 0.8567, 0.594], ["C", "2i", 0.1649, 0.6463, 0.5396], ["C", "2i", 0.24, 0.0534, 0.1127], ["C", "2i", 0.2633, 0.7987, 0.4846], ["C", "2i", 0.3002, 0.6443, 0.7504], ["C", "2i", 0.3228, 0.6129, 0.9879], ["C", "2i", 0.4036, 0.5692, 0.8784], ["C", "2i", 0.4195, 0.5444, 0.1088], ["O", "2i", 0.4152, 0.1819, 0.5459], ["N", "2i", 0.1676, 0.2852, 0.7591], ["N", "2i", 0.2476, 0.5776, 0.6722], ["N", "2i", 0.2623, 0.7769, 0.7167], ["N", "2i", 0.3851, 0.0815, 0.1789], ["H", "2i", 0.0807, 0.3656, 0.4521], ["H", "2i", 0.0973, 0.1475, 0.3837], ["H", "2i", 0.1665, 0.8526, 0.3947], ["H", "2i", 0.1798, 0.6989, 0.9797], ["H", "2i", 0.2358, 0.963, 0.5632], ["H", "2i", 0.2388, 0.4719, 0.7098], ["H", "2i", 0.2784, 0.5977, 0.4705], ["H", "2i", 0.3632, 0.8296, 0.7644], ["H", "2i", 0.3398, 0.2053, 0.6254], ["H", "2i", 0.3525, 0.5791, 0.1928]], "relaxed_in": "r²SCAN+rVV10", "starting_structure": "a measured one from the Crystallography Open Database"}, "ground_state": {"method": "r²SCAN+rVV10", "program": "dft", "energy_above_hull_meV_per_atom": 208, "band_gap_eV": 2.74, "magnetic_order": "none"}, "notes_on_the_results": {"notes": ["The gap with spin–orbit coupling is HSE06's, less the 0.03 eV that the coupling takes from the gap in r²SCAN on this structure."]}, "run_times": {"this_property": ["HSE06 single point with band energies (49 atoms, 20 k-points, bands at 6 k-points): 34 s on 16 vCPUs (AMD EPYC).", "r²SCAN single point, 2 runs (49 atoms): 6 s (20 k-points) and 14 s (84 k-points) on 16 vCPUs (AMD EPYC).", "r²SCAN single point with band energies, 2 runs (49 atoms, 20 k-points): 11 s (bands at 31 k-points) and 12 s (bands at 69 k-points) on 16 vCPUs (AMD EPYC).", "r²SCAN+SOC single point with band energies (49 atoms, 20 k-points, with a search for the band edges over many further k-points): 21 s on 16 vCPUs (AMD EPYC).", "Together these used 26 vCPU-minutes.", "Of these, the runs added for a study of the band edges with spin–orbit coupling (methods run: r²SCAN, r²SCAN+SOC) used 17 vCPU-minutes.", "A calculation may also rest on runs that weren't added for it."]}}